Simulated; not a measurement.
{"subject": "3C-SiC with As on 3.12% of the Si sites (1.5×10²¹ cm⁻³)", "series": ["Dopants on 3.12% of the Si sites of 3C-SiC (1.5×10²¹ cm⁻³)", "As on Si in 3C-SiC"], "host": {"name": "3C-SiC", "space_group": "F-43m", "conventional_vectors_ang": {"a": [4.357, 0.0, 0.0], "b": [0.0, 0.0, 4.357], "c": [0.0, -4.357, 0.0]}, "about": "Its lattice was relaxed beforehand in our DFT code, with r²SCAN.", "conduction_edge_at": "X", "valence_edge_at": "Γ"}, "cell": {"about": "One neutral dopant in a periodic cell with the undoped lattice, so the dopants form an ordered array, all of them substitutional, with no pairs, clusters or compensating defects. It doesn't show whether so much can be dissolved, or how much of it would be active in a real sample. In particular, one neutral dopant can't form a negative DX centre by taking another's electron.", "formula": "Si31C32As", "nearest_dopants_apart_ang": 8.7, "vectors_ang": [[8.713, 0.0, 0.0], [0.0, 8.713, 0.0], [0.0, 0.0, 8.713]]}, "structure": {"method": "r²SCAN in VASP 6.6.1 (our patched build), on a k-mesh of 3×3×3, through Γ, with our own optimiser. PBEsol first relaxed 6 starts with no symmetry in a cell of 64 atoms: the dopant on its site, with its neighbours moved out or in, with a bond broken in either of two ways, and shaken. r²SCAN then relaxed the lowest few there, each with the symmetry that it nearly had, and the best once more with no symmetry and a bond stretched. A form with less symmetry is taken only if it's lower by about 0.03 eV. In r²SCAN, a dopant whose valence differs from the replaced atom's began with a moment, and unless one is given lost it, or was lower without it. A hybrid's own relaxation, which wasn't run, might trap a carrier that this leaves free.", "site": "Si site, beside 4 C", "point_group": "-43m", "keeps_the_site's_symmetry": true, "dopant's_move_ang": 0.0, "bonds_ang": ["C 1.929", "C 1.929", "C 1.929", "C 1.929"], "the_replaced_atom's_bonds_ang": ["C 1.887", "C 1.887", "C 1.887", "C 1.887"], "atoms_near_the_dopant_ang": ["As 0.000 0.000 0.000", "C 1.114 -1.114 -1.114", "C 1.114 1.114 1.114", "C -1.114 -1.114 1.114", "C -1.114 1.114 -1.114", "Si -0.013 2.197 2.197", "Si 0.013 2.197 -2.197", "Si 0.013 -2.197 2.197", "Si -0.013 -2.197 -2.197", "Si 2.197 -0.013 2.197", "Si 2.197 0.013 -2.197", "Si 2.197 2.197 -0.013", "Si 2.197 -2.197 0.013", "Si -2.197 0.013 2.197", "Si -2.197 -0.013 -2.197", "Si -2.197 2.197 0.013", "Si -2.197 -2.197 -0.013", "C 1.090 -1.090 3.269", "C 1.090 1.090 -3.269", "C 1.090 3.269 -1.090", "C 1.090 -3.269 1.090", "C 3.269 -1.090 1.090", "C 3.269 1.090 -1.090", "C -3.269 -1.090 -1.090", "C -3.269 1.090 1.090", "C -1.090 -1.090 -3.269", "C -1.090 1.090 3.269", "C -1.090 3.269 1.090", "C -1.090 -3.269 -1.090"]}, "lattice_strain": {"method": "r²SCAN in VASP 6.6.1 (our patched build): the doped cell's stress, less the undoped cell's and corrected for the plane waves' cutoff and the forces left on its atoms, over the host's stiffness. This is the strain that would free the cell, to first order, averaged over the dopant's orientations. It includes the free carriers' own effect. The bands below are at the undoped lattice, and the gap's further change is the undoped host's under this strain, in r²SCAN.", "known_error": "Against measured lattices, for 17 dopants in Si, Ge, diamond, GaAs, GaSb and two oxides, the median error in the strain over the dopants' density was 0.25 Å³, or 9%, with every sign right, which passed our check. In those oxides, Nb's in SrTiO₃ was 1% too large, and Sn's in In₂O₃ 37% too small. It has no layered host.", "mean_linear_strain_percent": 0.098, "linear_strain_over_the_dopants'_density_ang3": 0.65, "gap's_further_change_eV": 0.002}, "bands": {"method": "Each method is a self-consistent run in VASP 6.6.1 (our patched build) on the structure above, with a Gaussian smearing of 0.08 eV and no spin–orbit coupling. Our own script unfolds its orbitals by projecting them on the host's Bloch states. A doped cell's band edge is where most of the weight of the host's edge state has gone, so the dopant's own states may lie in the gap beyond it. Where the dopant splits degenerate states, an edge or valley is the mean of those that fold onto one k-point of the cell. Changes are from the same cell with no dopant, and an edge's own shift is against the mean potential at the cores of the host's atoms beyond the dopant's neighbours. A share on an atom is that of the weight within all the atoms' spheres. Carriers count as free where over half of their orbital (or 35%, if that gives a whole number of them) lies on the host's few states nearest the edge, or nearly all on its nearest dozen, and the edge itself holds some. Two filled orbitals that share one such state evenly count as one. The plane waves reach 430 eV, with the PAW files As_GW, C_GW and Si_GW. The undoped host's Fermi surface for that many carriers comes from fine k-meshes of its primitive cell, in the same method, at 0 K, and gives the rigid bands' values. The unfolded band's shift and slope at 2 pairs of k-points then give the values with the dopant, and those with the same carriers in a uniform background in its place. Those points lie away from the array's Bragg planes, on HSE06's surface for the nearest of 0.5, 1, 2 or 3 carriers in the cell. An ordered array also slows an orbital just by mixing in the host's states that it folds nearby, as a random alloy wouldn't. So the slope is divided by that which the same mixture of up to 14 of the nearest would have in the rigid bands. The Fermi level and the edges keep the array's repulsion between those states, except among nearly level ones, whose mean is taken. The optical mass is ne²/ε₀ωp², with ωp unscreened, so a measured plasma edge lies lower by about √ε∞. It has no enhancement by phonons. None of these functionals has the carriers' dynamical screening, which narrows a real doped crystal's gap, and only the hybrid has part of their exchange.", "known_error": "The masses missed our check against measured plasma energies: for 10 pairs of host and dopant, HSE06's median error was 32%, and the meta-GGAs' 19 to 34%. In HSE06, Mo in In₂O₃ got no mass, and counts as a miss. P in Ge was within 1%, Sn in In₂O₃ about 10% too light, C in GaAs 45% too heavy, and Nb in SrTiO₃ 65% too light. Two labs' masses for Al in ZnO themselves differ by a factor of 1.8. The rise of the absorption edge, or of the Fermi level over the valence edge, missed our check: for 10 donors in oxides and GaN, HSE06's was always above the measured one, by a median of 0.24 eV, or 82%, and the meta-GGAs' by 0.23 to 0.29 eV. It had the right order in 39 of the 41 pairs of one lab's samples that differ by over 0.05 eV. The gap's narrowing by carriers missed our check: for Si in β-Ga₂O₃ and Zn in GaAs, HSE06 gave only about 12% of that inferred from measurements, and the meta-GGAs about 5%. In our tests on F in ZnO and Al in Si, a cutoff of 620 eV with finer grids moved the meta-GGAs' change of gap, Fermi level and mass by at most 1%. For Al in 54 atoms of Si, a finer k-mesh moved HSE06's by 3%, 1% and under 1%. The array's shape matters. For 147 dopants in two shapes of cell, scaled to one concentration, r²SCAN's change of gap differed by a median of 0.012 eV (28% of it), and for one in ten by over 0.04 eV, or more than its own size. Between two shapes of cell, for 120 donors and acceptors in r²SCAN, the dopant's effect on the Fermi level differed by a median of 0.006 eV (2% of its depth), and for one in ten by over 0.04 eV (9%). Its effect on the mass differed by under 4% of the mass for nine in ten.", "HSE06, a screened hybrid": {"k_mesh": "2×2×2, shifted off Γ", "spin": "It was run without spin.", "outcome": "Each dopant gives 1 free electron to the host's conduction band, or 1.5×10²¹ cm⁻³.", "undoped_gap_eV": 2.223, "gap_change_eV": -0.041, "conduction_edge": {"shift_eV": -0.097, "weight_kept_percent": 100, "on_the_dopant_percent": 3.6}, "valence_edge": {"shift_eV": -0.055, "weight_kept_percent": 100, "on_the_dopant_percent": 0.6}, "free_electrons": {"with_the_dopant": {"fermi_level_above_the_conduction_edge_eV": 0.656, "fermi_level_above_the_valence_edge_eV": 2.838, "optical_mass_in_electron_masses": 0.361, "unscreened_plasma_energy_eV": 2.4}, "undoped_in_a_uniform_background": {"gap_change_eV": -0.052, "fermi_level_above_the_conduction_edge_eV": 0.668, "optical_mass_in_electron_masses": 0.357, "unscreened_plasma_energy_eV": 2.42}, "undoped_with_rigid_bands": {"fermi_level_above_the_conduction_edge_eV": 0.658, "optical_mass_in_electron_masses": 0.362, "unscreened_plasma_energy_eV": 2.4, "states_at_the_fermi_level_per_eV_cm3": 3.9e+21}}, "band_at_the_fermi_surface": {"slope_over_the_undoped_band's": 1.0, "at_each_pair_of_k_points": [1.0, 1.0], "with_only_the_seven_nearest_put_down_to_the_array": 1.0, "with_the_array's_own_slowing": 1.0, "weight_kept_percent": 99, "on_the_dopant_percent": 4.3, "mostly_in_its_shell": "p", "on_the_replaced_atom_when_undoped_percent": 2.2}}, "r²SCAN, a meta-GGA": {"k_mesh": "6×6×6, shifted off Γ", "spin": "It was run without spin.", "outcome": "Each dopant gives 1 free electron to the host's conduction band, or 1.5×10²¹ cm⁻³.", "undoped_gap_eV": 1.72, "gap_change_eV": -0.005, "conduction_edge": {"shift_eV": -0.06, "weight_kept_percent": 100, "on_the_dopant_percent": 3.8}, "valence_edge": {"shift_eV": -0.055, "weight_kept_percent": 100, "on_the_dopant_percent": 0.6}, "free_electrons": {"with_the_dopant": {"fermi_level_above_the_conduction_edge_eV": 0.632, "fermi_level_above_the_valence_edge_eV": 2.347, "optical_mass_in_electron_masses": 0.375, "unscreened_plasma_energy_eV": 2.36}, "undoped_in_a_uniform_background": {"gap_change_eV": -0.013, "fermi_level_above_the_conduction_edge_eV": 0.644, "optical_mass_in_electron_masses": 0.37, "unscreened_plasma_energy_eV": 2.37}, "undoped_with_rigid_bands": {"fermi_level_above_the_conduction_edge_eV": 0.643, "optical_mass_in_electron_masses": 0.371, "unscreened_plasma_energy_eV": 2.37, "states_at_the_fermi_level_per_eV_cm3": 4e+21}, "rigid_bands'_change_with_spin_orbit_coupling": {"fermi_level's_depth_eV": 0.0, "optical_mass_percent": 0}}, "band_at_the_fermi_surface": {"slope_over_the_undoped_band's": 0.99, "at_each_pair_of_k_points": [0.99, 0.99], "with_only_the_seven_nearest_put_down_to_the_array": 0.99, "with_the_array's_own_slowing": 0.98, "weight_kept_percent": 99, "on_the_dopant_percent": 4.5, "mostly_in_its_shell": "p", "on_the_replaced_atom_when_undoped_percent": 2.3}}, "TASK, a meta-GGA made for band gaps": {"k_mesh": "6×6×6, shifted off Γ", "spin": "It was run without spin.", "outcome": "Each dopant gives 1 free electron to the host's conduction band, or 1.5×10²¹ cm⁻³.", "undoped_gap_eV": 1.99, "gap_change_eV": -0.033, "conduction_edge": {"shift_eV": -0.09, "weight_kept_percent": 100, "on_the_dopant_percent": 3.9}, "valence_edge": {"shift_eV": -0.056, "weight_kept_percent": 100, "on_the_dopant_percent": 0.6}, "free_electrons": {"with_the_dopant": {"fermi_level_above_the_conduction_edge_eV": 0.678, "fermi_level_above_the_valence_edge_eV": 2.634, "optical_mass_in_electron_masses": 0.35, "unscreened_plasma_energy_eV": 2.44}, "undoped_in_a_uniform_background": {"gap_change_eV": -0.045, "fermi_level_above_the_conduction_edge_eV": 0.691, "optical_mass_in_electron_masses": 0.346, "unscreened_plasma_energy_eV": 2.46}, "undoped_with_rigid_bands": {"fermi_level_above_the_conduction_edge_eV": 0.688, "optical_mass_in_electron_masses": 0.347, "unscreened_plasma_energy_eV": 2.45, "states_at_the_fermi_level_per_eV_cm3": 3.7e+21}}, "band_at_the_fermi_surface": {"slope_over_the_undoped_band's": 0.99, "at_each_pair_of_k_points": [0.99, 0.99], "with_only_the_seven_nearest_put_down_to_the_array": 0.99, "with_the_array's_own_slowing": 0.99, "weight_kept_percent": 99, "on_the_dopant_percent": 4.7, "mostly_in_its_shell": "p", "on_the_replaced_atom_when_undoped_percent": 2.3}}, "LAK, a meta-GGA made for gaps and bonding": {"k_mesh": "6×6×6, shifted off Γ", "spin": "It was run without spin.", "outcome": "Each dopant gives 1 free electron to the host's conduction band, or 1.5×10²¹ cm⁻³.", "undoped_gap_eV": 2.134, "gap_change_eV": -0.039, "conduction_edge": {"shift_eV": -0.094, "weight_kept_percent": 100, "on_the_dopant_percent": 3.9}, "valence_edge": {"shift_eV": -0.055, "weight_kept_percent": 100, "on_the_dopant_percent": 0.6}, "free_electrons": {"with_the_dopant": {"fermi_level_above_the_conduction_edge_eV": 0.618, "fermi_level_above_the_valence_edge_eV": 2.713, "optical_mass_in_electron_masses": 0.381, "unscreened_plasma_energy_eV": 2.34}, "undoped_in_a_uniform_background": {"gap_change_eV": -0.051, "fermi_level_above_the_conduction_edge_eV": 0.631, "optical_mass_in_electron_masses": 0.376, "unscreened_plasma_energy_eV": 2.35}, "undoped_with_rigid_bands": {"fermi_level_above_the_conduction_edge_eV": 0.627, "optical_mass_in_electron_masses": 0.379, "unscreened_plasma_energy_eV": 2.35, "states_at_the_fermi_level_per_eV_cm3": 4e+21}}, "band_at_the_fermi_surface": {"slope_over_the_undoped_band's": 0.99, "at_each_pair_of_k_points": [0.99, 0.99], "with_only_the_seven_nearest_put_down_to_the_array": 0.99, "with_the_array's_own_slowing": 0.99, "weight_kept_percent": 99, "on_the_dopant_percent": 4.7, "mostly_in_its_shell": "p", "on_the_replaced_atom_when_undoped_percent": 2.3}}, "agreement": "The methods agree on the number of free carriers. At the undoped lattice the gap narrows in HSE06, TASK and LAK, and changes by no more than 0.01 eV in r²SCAN. Against the rigid bands', the optical mass changes by no more than 8% in HSE06, r²SCAN, TASK and LAK."}, "run_times": ["PBEsol relaxation of a doped cell in VASP, 6 runs (64 atoms): 92 to 232 s each on 8 vCPUs (AMD EPYC).", "r²SCAN relaxation of a doped cell in VASP (64 atoms): 415 s on 16 vCPUs (AMD EPYC).", "r²SCAN relaxation of a doped cell in VASP (64 atoms): 984 s on 32 vCPUs (AMD EPYC).", "r²SCAN bands of the doped cell in VASP (64 atoms): 1,042 s on 16 vCPUs (AMD EPYC).", "r²SCAN stress of the doped cell in VASP (64 atoms): 637 s on 8 vCPUs (Intel Xeon).", "r²SCAN stress of the undoped cell in VASP (64 atoms): 583 s on 8 vCPUs (AMD EPYC).", "r²SCAN bands of the undoped cell in VASP (64 atoms): 309 s on 32 vCPUs (AMD EPYC).", "r²SCAN bands of the undoped cell with carriers in a uniform background in VASP (64 atoms): 881 s on 16 vCPUs (Intel Xeon).", "TASK bands of the doped cell in VASP (64 atoms): 403 s on 16 vCPUs (AMD EPYC).", "TASK bands of the undoped cell in VASP (64 atoms): 179 s on 32 vCPUs (AMD EPYC).", "TASK bands of the undoped cell with carriers in a uniform background in VASP (64 atoms): 298 s on 16 vCPUs (AMD EPYC).", "LAK bands of the doped cell in VASP (64 atoms): 383 s on 16 vCPUs (AMD EPYC).", "LAK bands of the undoped cell in VASP (64 atoms): 204 s on 32 vCPUs (AMD EPYC).", "LAK bands of the undoped cell with carriers in a uniform background in VASP (64 atoms): 500 s on 16 vCPUs (AMD EPYC).", "HSE06 bands of the doped cell in VASP (64 atoms): 606 s on 32 vCPUs (AMD EPYC).", "HSE06 bands of the undoped cell in VASP (64 atoms): 603 s on 32 vCPUs (AMD EPYC).", "HSE06 bands of the undoped cell with carriers in a uniform background in VASP (64 atoms): 617 s on 32 vCPUs (AMD EPYC)."]}